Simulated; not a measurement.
{"formula": "InAl4Sb5", "space_group": "Imm2", "property": "pair of antisites", "of": {"defect": "Al and In on each other's sites", "charge": 0}, "method": {"name": "r²SCAN+rVV10 supercell, relaxed in a fixed cell", "program": "dft", "known_error": "It wasn't checked against measurement; in our tests larger cells changed it by up to 0.52 eV, and may change it by more where the two atoms aren't neighbours or leave their sites."}, "notes": ["Two nearby atoms of unlike elements, from among Al, In and Sb, were exchanged in a supercell of 60 atoms that repeats every 13.2 Å, and all atoms were relaxed in the fixed cell.", "Only the neutral defect was calculated, though in a crystal with a gap a charged one may cost less.", "An element's sites are numbered in the order in which the structure lists them.", "The values leave out spin–orbit coupling.", "The remaining notes are on the crystal's structure and ground state.", "The gap in r²SCAN+rVV10 is typically 20 to 30% too narrow, by our tests.", "With spin–orbit coupling a gap in r²SCAN+rVV10 is usually too narrow, so it needn't be nearer the real one than the gap without."], "structure": {"cell": {"a": 4.401, "b": 22.021, "c": 6.23}, "sites": [["In", "2a", 0, 0, 0], ["Al", "4d", 0, 0.2021, 0.0005], ["Al", "4d", 0, 0.3975, 0.9989], ["Sb", "2b", 0, 0.5, 0.2244], ["Sb", "4d", 0, 0.1053, 0.2564], ["Sb", "4d", 0, 0.3, 0.2548]], "relaxed_in": "r²SCAN+rVV10", "starting_structure": "a calculated one, made by putting other elements into a structure from the Materials Project or the Crystallography Open Database and relaxing it with the learned potential PET-OMat"}, "values": {"energy_to_exchange_two_nearby_atoms_eV": 0.0}, "ground_state": {"method": "r²SCAN+rVV10", "program": "dft", "energy_above_hull_meV_per_atom": 3, "magnetic_order": "none"}, "notes_on_the_results": {"notes": ["The cheapest pair is Al1–In (4.45 Å), whose exchange takes 0.00 eV.", "The mean distance to the atoms that were nearest to each site goes from 2.68 to 2.80 Å with In on Al1's site (4 Sb) and from 2.80 to 2.67 Å with Al on In's site (4 Sb).", "The crystal's gap in r²SCAN+rVV10 is 1.28 eV, and the swap leaves no level deep in it, and no free electrons or holes.", "A learned potential (PET-OMat) gave DFT its first guesses, and found no other low minimum by pushing the atoms around this pair, leaving aside any in which it goes back. Also relaxed: Al2–In (4.43 Å), 0.02 eV higher. Further pairs were relaxed only with that potential, which puts In–Sb1 (2.79 Å), Al2–Sb1 (2.66 Å), In–Sb2 (2.82 Å) and 6 more higher, though it can misrank them."]}, "run_times": {"this_property": ["The learned potential PET-OMat, relaxations of a supercell with an antisite pair (60 atoms, 11 defect positions): 24 s on 16 vCPUs (Intel Xeon).", "r²SCAN+rVV10 relaxation in a fixed cell, 3 runs (60 atoms, 4 k-points): from 23 s (4 steps) to 27 s (5 steps) on 16 vCPUs (AMD EPYC), summing to 73 s.", "r²SCAN+rVV10 single point, 6 runs (60 atoms): from 25 s to 39 s (both of those: 4 k-points, spin-polarised) on 16 vCPUs (AMD EPYC), summing to 3.0 min.", "r²SCAN+rVV10 single point, 2 runs (10 atoms): 10 s (24 k-points) and 15 s (48 k-points) on 4 vCPUs (AMD EPYC).", "Together these used 75 vCPU-minutes.", "Its runs, timed or not, include those on the perfect crystal."]}}